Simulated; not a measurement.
{"formula": "WCrB2", "space_group": "I4_1md", "property": "electric field gradients and quadrupole couplings", "method": {"name": "r²SCAN", "program": "dft", "known_error": "In our tests on 74 crystals, none a known magnet or with a U, 83 quadrupole couplings lay typically 10% from the measured ones, but small ones can be far off, and in four salts with nearly degenerate d orbitals Fe's Mössbauer splittings were mostly 1.6 to 3 times too large."}, "notes": ["The gradients are for atoms at rest. Vzz is the tensor's principal value of largest size. A coupling is the size of eQVzz/h, for the isotope's tabulated quadrupole moment Q (Stone, IAEA, INDC(NDS)-0833, 2021). A site's number counts its element's sites in the structure's order.", "Spin–orbit coupling is left out, which can move the gradients at and beside W. In our tests it moved some heavy elements' by next to nothing, and Bi's in Bi₂Se₃ by over half.", "We haven't compared a gradient at W with measurement, so the known error doesn't cover it.", "The gradients are those of the magnetic state, whose order, uneven filling of the orbitals or slight distortion can give a site a gradient or an asymmetry that the structure's symmetry forbids. Where it makes a site's atoms differ, the largest is given. An NQR line leaves out the hyperfine field of that order, which would split it.", "The remaining notes are on the crystal's structure and ground state.", "r²SCAN puts the magnetic metals Cr, Fe and Co too low in energy beside many of their compounds, so one that has been made can seem unstable, most of all where that element is among its competing phases.", "r²SCAN can give a metal moments that are too large, or that the real one lacks, and can choose the wrong order."], "caution": "Some of these results are doubtful; see the notes after them.", "values": {"sites": {"W": {"Vzz_1e21_V_per_m2": -5.41, "asymmetry": 0.43}, "Cr": {"Vzz_1e21_V_per_m2": 1.06, "asymmetry": 0.15, "isotope": "53Cr", "quadrupole_coupling_size_MHz": 3.85, "highest_NQR_line_MHz": 1.93}, "B1": {"Vzz_1e21_V_per_m2": -0.37, "asymmetry": 0.62, "Vzz_axis": "at right angles to c", "isotope": "11B", "quadrupole_coupling_size_MHz": 0.36, "highest_NQR_line_MHz": 0.191}, "B2": {"Vzz_1e21_V_per_m2": 0.24, "asymmetry": 0.24, "Vzz_axis": "at right angles to c", "isotope": "11B", "quadrupole_coupling_size_MHz": 0.237, "highest_NQR_line_MHz": 0.12}}}, "structure": {"cell": {"a": 3.045, "c": 16.294}, "sites": [["W", "4a", 0, 0, 0], ["Cr", "4a", 0, 0, 0.3944], ["B", "4a", 0, 0, 0.5441], ["B", "4a", 0, 0, 0.857]], "relaxed_in": "r²SCAN", "starting_structure": "a calculated one from the Open Quantum Materials Database"}, "ground_state": {"method": "r²SCAN", "program": "dft", "energy_above_hull_meV_per_atom": 4, "magnetic_order": "antiferromagnetic"}, "notes_on_the_results": {"notes": ["By Löwdin's projections, B1's p orbital along the axis of Vzz holds 0.94 electrons, and the two across it 0.87 each on average; B2's p orbital along the axis of Vzz holds 0.83 electrons, and the two across it 0.92 each on average. These counts move charge from anions to cations, so they compare only between sites with like neighbours, and to about 0.03 electron. In our tests an imbalance of under 0.2 electron followed the gradient poorly.", "At W and Cr, a coarser mesh of k-points may change the gradient by up to a quarter, or by 0.04 × 10²¹ V/m² where it is small."]}, "run_times": {"this_property": ["r²SCAN single point with electric field gradients, 2 runs (16 atoms, spin-polarised): 48 s (576 k-points) and 93 s (1,200 k-points) on 16 vCPUs (AMD EPYC).", "r²SCAN single point (16 atoms, 576 k-points, spin-polarised): 64 s on 16 vCPUs (AMD EPYC).", "Together these used 55 vCPU-minutes."]}}